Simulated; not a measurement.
{"case": "Br as an interstitial at the interface of Si₀.₅Ge₀.₅ on Si(110)", "method": "The results below are calculated by density functional theory, and not measured. Each follows the name of its functional. The learned potential PET-MAD relaxed 228 starting structures. From its lowest, the roomiest holes and displacements of the best, r²SCAN in our DFT code (PAW, 500 eV, Gaussian smearing of 0.1 eV) relaxed 48 to 0.02 eV/Å on a shifted 3×3 k-mesh, and gave the listed sites' values on 7×7. The cell keeps the clean superlattice's size. HSE06, also in our DFT code, ran on the whole cell at r²SCAN's structures. Its value is its difference from r²SCAN on 2×2, added to r²SCAN's. Taking that on 2×2 with another shift instead moves the energies and shifts that are given by up to 0.02 eV. Band edges are the bulk crystal's in the same functional, placed in the cell by the potential at its atoms. For the lower density, only each region's lowest site, and any undistorted rival of a distorted one, were relaxed again by r²SCAN in a wider cell, with spin where they had it and values on 3×4. The meshes leave a change of under about 0.03 eV between the densities unresolved. A site has spin only where a moment is given. Nothing has spin–orbit coupling.", "check_against_measurements": "Eight partition energies, of B, P and As between Si or Ge and SiGe and of Be and Zn at junctions on GaAs and InP, were compared with values worked out from measured concentrations, after scaling to the measured alloy where that differed. r²SCAN had the preferred side right in all eight and missed them by 0.05 eV (root mean square), and HSE06 by 0.07 eV, against 0.12 eV for guessing no preference. Arsenic was tested only against Ge, and the values on Si are means over two ordered alloys, of which that with 25% Ge gave P no preference. No measurement tested the segregation energies to the interface itself, the shifts, the offsets, any interstitial, any other dopant or host, or any other sort of junction.", "numerical_checks": "In 13 cases at such junctions, r²SCAN single points in VASP came within 0.02 eV of our DFT code's for one segregation energy each and any shift, and a finer k-mesh moved those by up to 0.02 eV. A longer search found no lower site for that energy. In eight more, with Li, Na, Cu, Br, Tl, Pb, Sc and Cd, r²SCAN in VASP came within 0.03 eV.", "limits": "This is one ordered interface at 0 K, with one dopant atom in each cell. It has no steps, dislocations, vacancies, clusters or second phases, which can dominate a real sample, and nothing tests whether so much of the dopant would dissolve.", "interface": "Calculated figures here are r²SCAN's, unless another method is named. The cell is a coherent (110) superlattice of 27 Å of Si and 28 Å of Si₀.₅Ge₀.₅, in the diamond structure, at r²SCAN's lattice constant of Si (a = 5.444 Å). The Si₀.₅Ge₀.₅ is compressed by 1.9% in the plane. The Si₀.₅Ge₀.₅ is an ordered stand-in for the random alloy, in which every atom has two Ge and two Si neighbours. The atoms and the period were relaxed in r²SCAN from the ideal lattice's sites. No intermixed or stepped interface was tried, and there are no dislocations.", "definitions": "The segregation energy is that of the cell with Br on the lowest site found at the interface, less that with it on the lowest found in one side's interior, both as an interstitial. It is negative where the dopant prefers the interface, which reaches from about 3.9 Å under the boundary to 3.9 Å over it. The boundary is the height at which Si, below, meets Si₀.₅Ge₀.₅. The energies in sites count from that lowest site at the interface. Every cell is neutral and has one dopant, so in an interior too the dopants form a sheet. Its carriers can pass to the other side, 1 to 2 nm away, so that reference isn't a bulk crystal's at a set Fermi level. The shift is the rise that the dopant gives to the bands of Si₀.₅Ge₀.₅ against those of Si, from the electrostatic potential at each side's deep atoms, followed along its slope to the boundary. Only one of the cell's two interfaces is doped. An offset is the edge of Si₀.₅Ge₀.₅ less that of Si. Br was also tried in place of Ge or Si, with DFT only where the potential put that near the lowest. Sites that replace different atoms are compared at the chemical potentials that the crystals Si and SiGe set.", "warnings": ["The alloy is one ordered arrangement. In r²SCAN two such alloys on Si departed from a steady trend with Ge by about 0.1 eV in the conduction offset and 0.06 eV in donors' energies, so smaller values needn't have a random alloy's sign.", "Some of these results are doubtful; see the notes after them."], "dopant_density_in_1e14_per_cm2": 1.19, "segregation_energy_eV": {"from the interior of Si": {"r2SCAN": -0.2, "HSE06": -0.19}, "from the interior of Si₀.₅Ge₀.₅": {"r2SCAN": 0.02, "HSE06": 0.02}}, "band_offset_shift_eV": {"r2SCAN": null, "HSE06": null}, "lowest_site_at_the_interface": {"relaxed_in": "r2SCAN", "place": "the interface", "sort": "as an interstitial", "height_over_the_boundary_A": 2.4, "neighbours": "2 Si at 2.28 to 2.30 Å", "largest_move_of_another_atom_A": 0.9}, "partition_energy_eV": {"inside Si₀.₅Ge₀.₅ less inside Si": {"r2SCAN": -0.21, "HSE06": -0.21}}, "band_offsets_eV": {"r2SCAN": {"clean": {"valence": 0.4, "conduction": -0.02}}, "HSE06": {"clean": {"valence": 0.43, "conduction": -0.05}}}, "at_a_lower_density_in_r2SCAN": {"dopant_density_in_1e14_per_cm2": 0.6, "segregation_energy_eV": {"from the interior of Si": -0.24, "from the interior of Si₀.₅Ge₀.₅": 0.03}, "band_offset_shift_eV": null, "neighbours_at_the_interface": "2 Si at 2.28 to 2.29 Å"}, "over_all_sorts_of_site_in_r2SCAN": {"lowest_sort": {"at the interface": "in place of Ge", "inside Si": "in place of Si", "inside Si₀.₅Ge₀.₅": "in place of Ge"}, "segregation_energy_eV": {"from the interior of Si": -0.18, "from the interior of Si₀.₅Ge₀.₅": -0.03}, "band_offset_shift_eV": null}, "sites": [{"relaxed_in": "r2SCAN", "place": "the interior of Si", "sort": "as an interstitial", "height_over_the_boundary_A": -15.8, "neighbours": "2 Si at 2.30 to 2.31 Å", "largest_move_of_another_atom_A": 0.9, "counts_as_the_interface": false, "energy_eV": {"r2SCAN": 0.21}}, {"relaxed_in": "r2SCAN", "place": "the interior of Si", "sort": "as an interstitial", "height_over_the_boundary_A": -15.4, "neighbours": "2 Si at 2.31 Å", "largest_move_of_another_atom_A": 0.9, "counts_as_the_interface": false, "energy_eV": {"r2SCAN": 0.2, "HSE06": 0.19}}, {"relaxed_in": "r2SCAN", "place": "the interior of Si", "sort": "in place of Si", "height_over_the_boundary_A": -14.4, "neighbours": "4 Si at 2.61 to 3.11 Å", "replaces_atom": 49, "moved_off_that_site_A": 0.4, "moment_muB": {"r2SCAN": 0.9}, "counts_as_the_interface": false, "energy_eV": {"r2SCAN": -0.07}}, {"relaxed_in": "r2SCAN", "place": "the interface", "sort": "as an interstitial", "height_over_the_boundary_A": -1.5, "neighbours": "2 Si at 2.30 to 2.31 Å", "largest_move_of_another_atom_A": 0.9, "counts_as_the_interface": true, "energy_eV": {"r2SCAN": 0.19}, "band_offset_shift_eV": {"r2SCAN": null}}, {"relaxed_in": "r2SCAN", "place": "the interface", "sort": "as an interstitial", "height_over_the_boundary_A": -0.9, "neighbours": "9 Si at 2.53 to 2.90 Å and 1 Ge at 2.79 Å", "counts_as_the_interface": true, "energy_eV": {"r2SCAN": 2.62}, "band_offset_shift_eV": {"r2SCAN": null}}, {"relaxed_in": "r2SCAN", "place": "the interface", "sort": "as an interstitial", "height_over_the_boundary_A": 0.4, "neighbours": "2 Si at 2.29 to 2.32 Å", "largest_move_of_another_atom_A": 0.9, "counts_as_the_interface": true, "energy_eV": {"r2SCAN": 0.11, "HSE06": 0.1}, "band_offset_shift_eV": {"r2SCAN": null, "HSE06": null}}, {"relaxed_in": "r2SCAN", "place": "the first atomic layer of Si₀.₅Ge₀.₅", "sort": "in place of Ge", "height_over_the_boundary_A": 0.5, "neighbours": "2 Si at 2.51 to 2.64 Å and 2 Ge at 2.73 to 3.08 Å", "replaces_atom": 117, "moved_off_that_site_A": 0.5, "moment_muB": {"r2SCAN": 0.9}, "counts_as_the_interface": true, "energy_eV": {"r2SCAN": -0.25, "HSE06": -0.06}, "band_offset_shift_eV": {"r2SCAN": null, "HSE06": null}}, {"relaxed_in": "r2SCAN", "place": "the interface", "sort": "as an interstitial", "height_over_the_boundary_A": 2.4, "neighbours": "2 Si at 2.28 to 2.30 Å", "largest_move_of_another_atom_A": 0.9, "counts_as_the_interface": true, "energy_eV": {"r2SCAN": 0.0, "HSE06": 0.0}, "band_offset_shift_eV": {"r2SCAN": null, "HSE06": null}}, {"relaxed_in": "r2SCAN", "place": "the second atomic layer of Si₀.₅Ge₀.₅", "sort": "in place of Ge", "height_over_the_boundary_A": 3.5, "neighbours": "1 Si at 2.38 Å and 1 Ge at 2.73 Å", "replaces_atom": 125, "moved_off_that_site_A": 0.5, "moment_muB": {"r2SCAN": 1.0}, "counts_as_the_interface": true, "energy_eV": {"r2SCAN": -0.2}, "band_offset_shift_eV": {"r2SCAN": null}}, {"relaxed_in": "r2SCAN", "place": "the interior of Si₀.₅Ge₀.₅", "sort": "in place of Ge", "height_over_the_boundary_A": 12.3, "neighbours": "1 Si at 2.38 Å and 1 Ge at 2.72 Å", "replaces_atom": 163, "moved_off_that_site_A": 0.6, "moment_muB": {"r2SCAN": 0.9}, "counts_as_the_interface": false, "energy_eV": {"r2SCAN": -0.22}}, {"relaxed_in": "r2SCAN", "place": "the interior of Si₀.₅Ge₀.₅", "sort": "in place of Si", "height_over_the_boundary_A": 13.7, "neighbours": "2 Si at 2.35 to 2.50 Å", "replaces_atom": 161, "moved_off_that_site_A": 1.0, "moment_muB": {"r2SCAN": 0.9}, "counts_as_the_interface": false, "energy_eV": {"r2SCAN": -0.14}}, {"relaxed_in": "r2SCAN", "place": "the interior of Si₀.₅Ge₀.₅", "sort": "as an interstitial", "height_over_the_boundary_A": 13.9, "neighbours": "2 Si at 2.29 Å", "largest_move_of_another_atom_A": 0.9, "counts_as_the_interface": false, "energy_eV": {"r2SCAN": -0.02, "HSE06": -0.02}}, {"relaxed_in": "r2SCAN", "place": "the interior of Si₀.₅Ge₀.₅", "sort": "as an interstitial", "height_over_the_boundary_A": 14.2, "neighbours": "2 Si at 2.29 Å", "largest_move_of_another_atom_A": 0.9, "counts_as_the_interface": false, "energy_eV": {"r2SCAN": 0.0}}], "change_in_an_electrons_potential_energy": {"about": "In r²SCAN, with the dopant on that lowest site: the median over the other atoms in slices of 4 Å, against the deep atoms of Si.", "height_over_the_boundary_A": [-25, -21, -17, -13, -10, -6, -2, 2, 6, 10, 14, 18, 22, 26], "eV": [0.01, 0.02, 0.02, 0.01, -0.02, -0.09, -0.2, -0.41, -0.29, -0.18, -0.11, -0.07, -0.04, -0.01]}, "why_null": ["For r²SCAN's shift, HSE06's shift, the lower density's shift, the shift over all sorts of site and a shift in sites: the doped cell has a partly filled band or bent bands, so that the shift depends on where it's read."], "structures": {"about": "Cartesian positions in Å, both relaxed in r²SCAN. The doped one has the lowest site at the interface, and began from PET-MAD's relaxed structure. Atoms count from 1.", "cell": [[9.4299, 0.0, 0.0], [3.1433, 8.8906, 0.0], [0.0, 0.0, 54.6687]], "boundary_z": 26.69, "clean": ["Si -0.005 0.027 0.717", "Si 6.281 4.472 0.716", "Si 7.075 6.684 0.699", "Si 0.789 2.239 0.699", "Si 7.074 -0.026 0.715", "Si 3.931 4.419 0.716", "Si 3.139 2.206 0.699", "Si 9.425 6.651 0.699", "Si 3.927 7.781 2.624", "Si 7.071 3.336 2.623", "Si 6.283 7.784 2.625", "Si 9.427 3.339 2.625", "Si 6.286 1.110 2.623", "Si 3.143 5.555 2.623", "Si 3.930 1.107 2.626", "Si 10.217 5.553 2.626", "Si 3.141 2.226 4.546", "Si 9.428 6.671 4.546", "Si 7.071 6.665 4.545", "Si 0.784 2.220 4.545", "Si 7.072 0.003 4.551", "Si 3.928 4.448 4.551", "Si -0.001 -0.003 4.551", "Si 6.285 4.442 4.551", "Si 3.927 1.112 6.471", "Si 10.214 5.557 6.471", "Si 6.286 7.778 6.470", "Si 9.429 3.333 6.471", "Si 3.928 7.778 6.476", "Si 7.072 3.333 6.476", "Si 6.284 1.112 6.475", "Si 3.141 5.557 6.475", "Si -0.002 0.000 8.399", "Si 6.285 4.446 8.399", "Si 7.071 6.668 8.397", "Si 0.784 2.223 8.398", "Si 7.070 -0.001 8.399", "Si 3.927 4.445 8.399", "Si 3.141 2.222 8.397", "Si 9.428 6.667 8.398", "Si 3.927 7.779 10.324", "Si 7.070 3.335 10.324", "Si 6.284 7.779 10.323", "Si 9.428 3.334 10.323", "Si 6.285 1.111 10.324", "Si 3.142 5.556 10.324", "Si 3.927 1.111 10.323", "Si 10.214 5.556 10.323", "Si 3.141 2.222 12.249", "Si 9.427 6.668 12.248", "Si 7.070 6.668 12.249", "Si 0.783 2.223 12.249", "Si 7.070 0.000 12.249", "Si 3.926 4.445 12.250", "Si -0.002 0.000 12.249", "Si 6.284 4.445 12.250", "Si 3.927 1.112 14.175", "Si 10.213 5.557 14.175", "Si 6.284 7.780 14.175", "Si 9.428 3.334 14.175", "Si 3.927 7.779 14.174", "Si 7.070 3.334 14.174", "Si 6.285 1.111 14.174", "Si 3.141 5.557 14.175", "Si -0.002 0.000 16.099", "Si 6.284 4.445 16.099", "Si 7.070 6.668 16.100", "Si 0.784 2.223 16.100", "Si 7.071 0.000 16.099", "Si 3.927 4.446 16.100", "Si 3.141 2.223 16.100", "Si 9.428 6.668 16.100", "Si 3.928 7.780 18.024", "Si 7.071 3.335 18.024", "Si 6.285 7.779 18.025", "Si 9.429 3.334 18.026", "Si 6.284 1.112 18.024", "Si 3.141 5.557 18.025", "Si 3.927 1.112 18.025", "Si 10.214 5.557 18.026", "Si 3.142 2.222 19.952", "Si 9.428 6.667 19.952", "Si 7.070 6.670 19.952", "Si 0.784 2.225 19.953", "Si 7.071 -0.001 19.948", "Si 3.928 4.444 19.948", "Si -0.002 0.002 19.948", "Si 6.285 4.447 19.947", "Si 3.931 1.111 21.878", "Si 10.218 5.557 21.878", "Si 6.282 7.781 21.878", "Si 9.425 3.336 21.878", "Si 3.924 7.781 21.872", "Si 7.068 3.335 21.872", "Si 6.287 1.111 21.872", "Si 3.145 5.556 21.871", "Si -0.001 0.000 23.800", "Si 6.286 4.444 23.800", "Si 7.075 6.664 23.797", "Si 0.789 2.219 23.797", "Si 7.069 0.002 23.800", "Si 3.926 4.448 23.799", "Si 3.139 2.228 23.797", "Si 9.426 6.672 23.798", "Si 3.951 7.768 25.707", "Si 7.095 3.322 25.707", "Si 6.302 7.777 25.722", "Si 9.446 3.332 25.723", "Si 6.261 1.124 25.707", "Si 3.118 5.570 25.707", "Si 3.910 1.114 25.724", "Si 10.197 5.559 25.725", "Si 3.135 2.179 27.680", "Si 9.421 6.624 27.680", "Si 7.078 6.714 27.679", "Si 0.792 2.268 27.680", "Ge 7.046 -0.019 27.652", "Ge 3.903 4.426 27.652", "Ge 0.027 0.020 27.653", "Ge 6.314 4.465 27.653", "Si 3.910 1.106 29.634", "Si 10.197 5.550 29.634", "Si 6.304 7.786 29.634", "Si 9.448 3.340 29.634", "Ge 3.934 7.807 29.676", "Ge 7.077 3.361 29.676", "Ge 6.281 1.085 29.675", "Ge 3.138 5.530 29.675", "Si -0.010 -0.020 31.660", "Si 6.276 4.426 31.659", "Ge 7.048 6.665 31.608", "Ge 0.762 2.220 31.610", "Si 7.082 0.020 31.659", "Si 3.939 4.466 31.659", "Ge 3.168 2.227 31.609", "Ge 9.454 6.671 31.609", "Si 3.911 7.775 33.597", "Si 7.055 3.330 33.596", "Ge 6.280 7.756 33.635", "Ge 9.424 3.311 33.637", "Si 6.305 1.117 33.596", "Si 3.161 5.562 33.596", "Ge 3.936 1.135 33.636", "Ge 10.222 5.581 33.636", "Si 3.133 2.206 35.616", "Si 9.420 6.652 35.617", "Si 7.083 6.686 35.616", "Si 0.796 2.240 35.617", "Ge 7.048 0.000 35.573", "Ge 3.906 4.445 35.572", "Ge 0.024 0.000 35.573", "Ge 6.311 4.446 35.573", "Si 3.911 1.108 37.553", "Si 10.198 5.553 37.553", "Si 6.305 7.785 37.554", "Si 9.449 3.340 37.554", "Ge 3.936 7.802 37.600", "Ge 7.080 3.358 37.599", "Ge 6.280 1.089 37.600", "Ge 3.137 5.533 37.599", "Si -0.010 -0.015 39.578", "Si 6.277 4.431 39.577", "Ge 7.048 6.670 39.532", "Ge 0.762 2.225 39.533", "Si 7.083 0.016 39.578", "Si 3.940 4.462 39.578", "Ge 3.167 2.223 39.532", "Ge 9.453 6.668 39.531", "Si 3.911 7.776 41.514", "Si 7.054 3.331 41.514", "Ge 6.280 7.758 41.561", "Ge 9.423 3.313 41.561", "Si 6.305 1.116 41.515", "Si 3.162 5.562 41.514", "Ge 3.937 1.135 41.560", "Ge 10.223 5.581 41.559", "Si 3.133 2.208 43.538", "Si 9.419 6.652 43.538", "Si 7.083 6.684 43.539", "Si 0.796 2.239 43.538", "Ge 7.048 0.001 43.494", "Ge 3.905 4.447 43.493", "Ge 0.024 0.000 43.492", "Ge 6.310 4.445 43.492", "Si 3.909 1.107 45.475", "Si 10.197 5.552 45.475", "Si 6.306 7.783 45.476", "Si 9.450 3.338 45.477", "Ge 3.938 7.803 45.519", "Ge 7.081 3.358 45.519", "Ge 6.278 1.091 45.519", "Ge 3.135 5.535 45.519", "Si -0.011 -0.015 47.496", "Si 6.276 4.430 47.496", "Ge 7.049 6.669 47.456", "Ge 0.761 2.224 47.457", "Si 7.082 0.015 47.495", "Si 3.939 4.460 47.495", "Ge 3.167 2.221 47.456", "Ge 9.455 6.666 47.455", "Si 3.907 7.776 49.432", "Si 7.051 3.331 49.432", "Ge 6.276 7.758 49.482", "Ge 9.419 3.314 49.483", "Si 6.309 1.114 49.433", "Si 3.166 5.559 49.433", "Ge 3.941 1.134 49.483", "Ge 10.228 5.580 49.483", "Si 3.131 2.207 51.458", "Si 9.417 6.652 51.458", "Si 7.083 6.683 51.457", "Si 0.797 2.238 51.458", "Ge 7.046 0.003 51.416", "Ge 3.902 4.449 51.417", "Ge 0.027 -0.004 51.415", "Ge 6.313 4.441 51.415", "Si 3.885 1.119 53.412", "Si 10.172 5.564 53.412", "Si 6.331 7.771 53.412", "Si 9.474 3.326 53.412", "Ge 3.956 7.799 53.439", "Ge 7.099 3.354 53.439", "Ge 6.260 1.093 53.438", "Ge 3.116 5.539 53.439"], "doped": ["Si -0.001 0.023 0.712", "Si 6.285 4.468 0.712", "Si 7.081 6.678 0.699", "Si 0.794 2.233 0.698", "Si 7.081 -0.032 0.715", "Si 3.937 4.413 0.715", "Si 3.143 2.203 0.696", "Si 9.429 6.648 0.695", "Si 3.927 7.782 2.614", "Si 7.071 3.337 2.614", "Si 6.281 7.788 2.613", "Si 9.424 3.342 2.612", "Si 6.284 1.113 2.611", "Si 3.141 5.559 2.610", "Si 3.931 1.108 2.616", "Si 10.217 5.554 2.616", "Si 3.134 2.237 4.524", "Si 9.421 6.682 4.524", "Si 7.065 6.673 4.528", "Si 0.779 2.228 4.527", "Si 7.066 0.011 4.533", "Si 3.922 4.457 4.532", "Si -0.009 0.009 4.529", "Si 6.277 4.454 4.529", "Si 3.916 1.128 6.443", "Si 10.202 5.573 6.444", "Si 6.272 7.797 6.441", "Si 9.416 3.352 6.440", "Si 3.917 7.795 6.449", "Si 7.060 3.349 6.449", "Si 6.271 1.130 6.446", "Si 3.128 5.576 6.445", "Si -0.021 0.027 8.360", "Si 6.266 4.472 8.360", "Si 7.053 6.692 8.362", "Si 0.767 2.247 8.361", "Si 7.053 0.023 8.364", "Si 3.910 4.468 8.362", "Si 3.122 2.248 8.356", "Si 9.409 6.693 8.359", "Si 3.904 7.810 10.279", "Si 7.047 3.365 10.279", "Si 6.260 7.812 10.276", "Si 9.403 3.368 10.274", "Si 6.260 1.144 10.277", "Si 3.116 5.590 10.274", "Si 3.904 1.141 10.276", "Si 10.190 5.587 10.279", "Si 3.110 2.263 12.186", "Si 9.397 6.709 12.192", "Si 7.041 6.705 12.196", "Si 0.755 2.261 12.193", "Si 7.042 0.038 12.197", "Si 3.898 4.483 12.192", "Si -0.033 0.041 12.192", "Si 6.253 4.486 12.192", "Si 3.892 1.156 14.104", "Si 10.178 5.603 14.113", "Si 6.247 7.827 14.110", "Si 9.390 3.383 14.105", "Si 3.892 7.825 14.111", "Si 7.035 3.379 14.111", "Si 6.248 1.159 14.111", "Si 3.103 5.605 14.104", "Si -0.045 0.057 16.023", "Si 6.241 4.501 16.023", "Si 7.029 6.720 16.032", "Si 0.743 2.276 16.024", "Si 7.030 0.053 16.033", "Si 3.885 4.498 16.021", "Si 3.098 2.278 16.012", "Si 9.384 6.724 16.027", "Si 3.880 7.841 17.942", "Si 7.023 3.394 17.942", "Si 6.235 7.840 17.947", "Si 9.378 3.399 17.936", "Si 6.237 1.175 17.946", "Si 3.090 5.622 17.930", "Si 3.881 1.168 17.926", "Si 10.164 5.619 17.948", "Si 3.085 2.294 19.825", "Si 9.369 6.745 19.861", "Si 7.015 6.733 19.873", "Si 0.730 2.293 19.854", "Si 7.020 0.070 19.870", "Si 3.873 4.513 19.841", "Si -0.056 0.072 19.856", "Si 6.228 4.513 19.856", "Si 3.877 1.177 21.725", "Si 10.151 5.645 21.781", "Si 6.221 7.853 21.791", "Si 9.364 3.432 21.757", "Si 3.868 7.856 21.777", "Si 7.009 3.406 21.779", "Si 6.232 1.184 21.793", "Si 3.073 5.639 21.745", "Si -0.057 0.127 23.673", "Si 6.195 4.528 23.682", "Si 7.008 6.738 23.716", "Si 0.725 2.327 23.665", "Si 7.014 0.075 23.729", "Si 3.851 4.533 23.658", "Si 3.081 2.301 23.617", "Si 9.355 6.753 23.708", "Si 3.910 7.933 25.571", "Si 6.975 3.401 25.583", "Si 6.252 7.818 25.674", "Si 9.298 3.432 25.560", "Si 6.232 1.180 25.663", "Si 3.036 5.795 25.465", "Si 3.895 1.131 25.493", "Si 10.127 5.636 25.628", "Si 2.823 2.620 26.882", "Si 9.411 6.626 27.641", "Si 7.070 6.720 27.641", "Si 0.601 2.358 27.497", "Ge 7.016 -0.009 27.632", "Ge 3.852 4.742 27.389", "Ge 0.020 0.053 27.604", "Ge 6.268 4.466 27.598", "Si 4.227 0.605 30.389", "Si 10.199 5.541 29.607", "Si 6.300 7.592 29.692", "Si 9.473 3.320 29.595", "Ge 3.938 7.818 29.675", "Ge 7.071 3.317 29.668", "Ge 6.493 0.955 29.813", "Ge 3.145 5.524 29.634", "Si 0.118 -0.096 31.749", "Si 6.315 4.300 31.719", "Ge 7.092 6.525 31.693", "Ge 0.825 2.161 31.612", "Si 7.240 -0.091 31.796", "Si 3.979 4.396 31.673", "Ge 3.231 2.124 31.981", "Ge 9.512 6.595 31.643", "Si 4.012 7.691 33.677", "Si 7.115 3.234 33.662", "Ge 6.367 7.653 33.734", "Ge 9.490 3.235 33.669", "Si 6.391 1.022 33.701", "Si 3.225 5.488 33.628", "Ge 4.030 1.024 33.936", "Ge 10.283 5.506 33.680", "Si 3.182 2.152 35.814", "Si 9.493 6.566 35.678", "Si 7.161 6.591 35.706", "Si 0.851 2.171 35.675", "Ge 7.129 -0.090 35.669", "Ge 3.966 4.381 35.628", "Ge 0.102 -0.076 35.644", "Ge 6.373 4.361 35.638", "Si 3.972 1.034 37.702", "Si 10.261 5.477 37.615", "Si 6.370 7.711 37.630", "Si 9.501 3.269 37.610", "Ge 4.005 7.736 37.673", "Ge 7.134 3.284 37.669", "Ge 6.340 1.016 37.679", "Ge 3.198 5.472 37.657", "Si 0.045 -0.077 39.641", "Si 6.327 4.365 39.640", "Ge 7.107 6.599 39.603", "Ge 0.813 2.161 39.593", "Si 7.141 -0.051 39.649", "Si 3.993 4.402 39.639", "Ge 3.217 2.166 39.644", "Ge 9.511 6.603 39.587", "Si 3.960 7.720 41.574", "Si 7.099 3.272 41.573", "Ge 6.327 7.701 41.617", "Ge 9.466 3.258 41.611", "Si 6.354 1.058 41.575", "Si 3.210 5.509 41.566", "Ge 3.988 1.075 41.649", "Ge 10.274 5.522 41.614", "Si 3.171 2.161 43.603", "Si 9.460 6.603 43.583", "Si 7.126 6.633 43.590", "Si 0.837 2.191 43.587", "Ge 7.093 -0.052 43.547", "Ge 3.947 4.396 43.542", "Ge 0.067 -0.047 43.541", "Ge 6.351 4.397 43.540", "Si 3.945 1.064 45.530", "Si 10.231 5.510 45.517", "Si 6.342 7.742 45.517", "Si 9.484 3.297 45.514", "Ge 3.976 7.759 45.562", "Ge 7.117 3.313 45.562", "Ge 6.311 1.049 45.559", "Ge 3.168 5.496 45.556", "Si 0.017 -0.049 47.526", "Si 6.303 4.396 47.526", "Ge 7.078 6.632 47.492", "Ge 0.791 2.188 47.490", "Si 7.113 -0.020 47.530", "Si 3.968 4.427 47.528", "Ge 3.195 2.190 47.494", "Ge 9.483 6.634 47.486", "Si 3.929 7.749 49.458", "Si 7.072 3.303 49.458", "Ge 6.296 7.733 49.505", "Ge 9.438 3.288 49.503", "Si 6.331 1.088 49.456", "Si 3.188 5.534 49.455", "Ge 3.965 1.104 49.513", "Ge 10.251 5.550 49.507", "Si 3.146 2.189 51.473", "Si 9.433 6.634 51.470", "Si 7.101 6.663 51.474", "Si 0.814 2.218 51.473", "Ge 7.063 -0.018 51.434", "Ge 3.919 4.428 51.433", "Ge 0.043 -0.021 51.430", "Ge 6.329 4.424 51.430", "Si 3.895 1.106 53.421", "Si 10.181 5.551 53.419", "Si 6.340 7.761 53.417", "Si 9.483 3.315 53.416", "Ge 3.967 7.785 53.447", "Ge 7.110 3.339 53.447", "Ge 6.268 1.082 53.443", "Ge 3.124 5.528 53.443", "Br 3.573 2.323 29.036"]}, "notes_on_the_results": {"warnings": ["At the interface r²SCAN puts Br 0.25 eV lower in place of Ge, so the main values aren't those of its lowest site.", "Inside Si, r²SCAN puts Br 0.27 eV lower in place of Si, so the main value from there isn't counted from its lowest site.", "Inside Si₀.₅Ge₀.₅, r²SCAN puts Br 0.21 eV lower in place of Ge, so the main value from there isn't counted from its lowest site."]}, "run_times": ["r²SCAN relaxation in our DFT code, 50 runs (224 to 225 atoms): 163 to 1,579 s each on 16 vCPUs (AMD EPYC, Intel Xeon).", "search of the dopant's sites with the learned potential PET-MAD (224 atoms): 711 s on 16 vCPUs (Intel Xeon).", "r²SCAN single point in our DFT code, 14 runs (2 to 225 atoms): 4 to 244 s each on 16 vCPUs (AMD EPYC).", "r²SCAN relaxation in our DFT code, 14 runs (224 to 449 atoms): 225 to 2,198 s each on 32 vCPUs (AMD EPYC).", "r²SCAN single point in our DFT code, 25 runs (224 to 449 atoms): 158 to 861 s each on 32 vCPUs (AMD EPYC).", "r²SCAN single point in our DFT code, 5 runs (224 atoms): 653 to 3,857 s each on 60 vCPUs (AMD EPYC, Intel Xeon).", "run in our DFT code that needed a larger machine (224 atoms): 675 s on 32 vCPUs (AMD EPYC).", "r²SCAN relaxation in our DFT code (224 atoms): 1,423 s on 60 vCPUs (Intel Xeon).", "HSE06 single point in our DFT code, 10 runs (224 to 225 atoms): 135 to 214 s each on 32 vCPUs (AMD EPYC).", "HSE06 single point in our DFT code, 2 runs (224 atoms): 508 to 593 s each on 60 vCPUs (Intel Xeon).", "HSE06 single point in our DFT code, 2 runs (2 to 8 atoms): 7 to 15 s each on 16 vCPUs (AMD EPYC).", "run in our DFT code that needed a larger machine (224 atoms): 521 s on 60 vCPUs (Intel Xeon).", "r²SCAN band edges of a bulk crystal in our DFT code, 4 runs (2 to 8 atoms): 4 to 18 s each on 16 vCPUs (AMD EPYC).", "HSE06 band edges of a bulk crystal in our DFT code, 2 runs (2 to 8 atoms): 6 to 24 s each on 16 vCPUs (AMD EPYC)."]}